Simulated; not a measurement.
{"formula": "Ba2GaGeN", "space_group": "P2_1/m", "property": "point defect", "of": {"defect": "C on N's site"}, "method": {"name": "HSE06 supercell at one k-point, with the atoms held where r²SCAN+rVV10 left them after a search in PBEsol, and corrected for its size", "program": "VASP 6.6.1, with our DFT code for the band gap and the permittivities, and pydefect 0.10.1 for the correction", "known_error": "Only two deep acceptors' levels were checked, which were 0.06 and 0.13 eV deeper than measured; those tests had no host whose gap r²SCAN closes."}, "notes": ["Only the nearest neighbours are listed, so longer bonds may be left out."], "caution": "Some of these results are doubtful; see the notes after them.", "values": {"host_band_gap_eV": 0.38, "stable_charges": [1, 0], "further_charges_may_be_stable": true, "transition_levels": [{"charges": "+1/0", "above_valence_band_eV": null, "below_conduction_band_eV": null}]}, "structure": {"cell": {"a": 7.246, "b": 4.184, "c": 9.265, "beta": 108.86}, "sites": [["Ba", "2e", 0.1887, 0.25, 0.3819], ["Ba", "2e", 0.2033, 0.25, 0.9609], ["Ga", "2e", 0.5398, 0.25, 0.754], ["Ge", "2e", 0.6575, 0.25, 0.297], ["N", "2e", 0.8146, 0.25, 0.8281]], "relaxed_in": "r²SCAN+rVV10", "starting_structure": "a measured one from the Crystallography Open Database"}, "ground_state": {"method": "r²SCAN+rVV10", "program": "our DFT code", "energy_above_hull_meV_per_atom": 0, "magnetic_order": "none"}, "notes_on_the_results": {"notes": ["Charges from +3 to −1 were calculated, in a supercell of 50 atoms whose images lie 10.6 Å apart. There, at one mean-value k-point, away from Γ, VASP relaxed 16 defect structures with PBEsol, and then, with r²SCAN+rVV10, the best at each charge that the defect held. A relaxation stops, often at its first step in the second functional, once it is predicted to gain under 4 meV more in the first or 8 meV in the second, and that gain is counted. One that runs out of steps may have up to 50 meV left. The size correction (after Kumagai and Oba) uses a static permittivity of 16 to 39 by axis, from our DFT code's perturbation theory with r²SCAN. That functional gives this crystal a direct gap of only 0.51 eV, so the permittivity is a rough one, from a coarse k-mesh that avoids the points of high symmetry.", "VASP then ran HSE06 on four of the defect's structures and on the perfect cell, with the atoms held. Those are the states that were stable in r²SCAN or might become so, and the hybrid hasn't tested any other charge. The valence-band top is the perfect cell's highest level, moved by r²SCAN's step from its k-point to the true top, and the gap of 0.4 eV is HSE06's by our DFT code.", "As the Fermi level rises through the gap, the defect's charge goes from +1 to 0. (+1/0) isn't settled: at a charge of 0, not every starting structure settled in the search for a distortion that traps its electron. It isn't known whether the defect can turn negative.", "Counting from the valence-band top, the study from r²SCAN+rVV10's energies, in the same gap, has (+1/0) not settled.", "At a charge of +1, it has 1 N at 1.23 Å and 1 Ga at 1.87 Å, where N had 1 Ga at 1.89 Å and 1 Ba at 2.68 Å (of which 1 Ba is now 3.69 Å away), and lies 0.5 Å off the site, and one N atom has moved 3.4 Å towards the defect's site.", "At a charge of 0, HSE06 leaves a force of 1.2 eV/Å, net of any in the perfect cell, on an atom of a localised state that misses being stable by 0.02 eV, so that state might gain up to some tenths of an eV by relaxing.", "These further numbers aren't settled. By HSE06's own states, at +2, +1, 0 and −1, (+1/0) lies 0.01 eV inside the conduction band. The energy of so spread an electron depends on the cell. At its one k-point, the perfect crystal's lowest empty level lies 0.31 eV above the conduction-band bottom, and the electron gains up to 0.10 eV by exchange with itself.", "In r²SCAN+rVV10 the crystal's bands meet or nearly do, so its step to the valence-band top is rough.", "The remaining notes are on the crystal's structure and ground state.", "In r²SCAN+rVV10, a gap as narrow as this crystal's is often half the real one, or less."]}, "run_times": {"this_property": ["Our DFT code, r²SCAN single point, 2 runs (10 atoms): 8 s (36 k-points) and 14 s (144 k-points) on 4 vCPUs (AMD EPYC).", "Our DFT code, r²SCAN single point with band energies (10 atoms, 96 k-points, bands at 160 k-points): 14 s on 16 vCPUs (AMD EPYC).", "Our DFT code, r²SCAN single point with band energies, 2 runs (10 atoms, 96 k-points): 13 s (bands at 15 k-points) and 14 s (bands at 22 k-points) on 4 vCPUs (AMD EPYC).", "Our DFT code, HSE06 single point with band energies, 4 runs (10 atoms, 70 k-points): from 3.0 min (bands at 2 k-points) to 6.0 min (bands at 14 k-points) on 16 vCPUs (AMD EPYC), summing to 18 min.", "Our DFT code, r²SCAN single point with band energies (10 atoms, 72 k-points, bands at 4 k-points): 13 s on 4 vCPUs (AMD EPYC).", "Our DFT code, r²SCAN DFPT permittivity and Born charges with their ground state (10 atoms, 36 k-points): 2.1 min on 16 vCPUs (AMD EPYC).", "Our DFT code, r²SCAN DFPT Γ-point phonons with their ground state (10 atoms, 36 k-points): 7.4 min on 16 vCPUs (AMD EPYC).", "pydefect, finite-size charge corrections, 20 runs: 2 to 3 s each on 4 vCPUs, summing to 51 s.", "Its runs, timed or not, include those on the perfect crystal, and the semilocal search for the defect's structures."]}}